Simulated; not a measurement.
{"step": "CO* → C* + O*", "covered_by": "Cl*, 10 in the cell, or 8.9 a nm²", "face": "Mo(110)", "about": "Part of a network of reactions for the thermal atomic layer deposition of Mo on itself. The slab was cut from the crystal at rev-vdW-DF2's lattice (a = 3.149 Å), and is 6.7 Å thick, with its lowest 50% of atoms held. In rev-vdW-DF2's tests of this slab with Cl, CO and an adatom, a finer k-mesh than the energies' moved an energy of adsorption by up to 0.03 eV (1.5%), a wider cell (where the site was the same) by 0.02 eV (0.8%), and more held layers by 0.02 eV (0.9%), where the percentages are of those energies' mean size. ", "method": "Plane-wave PAW DFT in our DFT code. rev-vdW-DF2 made the structures and vibrations, from starts that learned potentials proposed, and r²SCAN+rVV10, optB88-vdW and RPBE are single points on those structures. optB88-vdW is close kin to rev-vdW-DF2, so their agreement shows little. RPBE has no dispersion, so it binds large fragments too weakly, to the slab and to each other. A star marks what is adsorbed. Energies are electronic, with no zero-point energy unless they say so. PET-MAD ran with D3 dispersion. The slab is Mo64, with its lowest 32 atoms held, in a cell of 1.12 nm² by 22.5 Å, with a dipole correction. Its k-mesh is 2×2 shifted for structures and 3×3 for energies, which are extrapolated from a Gaussian smearing of 0.2 eV. Each energy had a search for lower electronic states. rev-vdW-DF2's also tested for a magnet, and the other methods have spin only where it found one. In a bond or a structure the slab's atoms are marked (s) and the layer's (l), and z is from the slab's highest atom under the layer alone. Atoms count as bonded within 1.22 times the sum of their covalent radii plus 0.1 Å, and hollows of different stacking aren't told apart. Wavenumbers are with the slab held still, so by the reduced mass the stretch of a bond to one of its atoms is too low, by up to about half where that atom is much the lighter. The layer is held still too, so the stretch of a heavy atom's bond to one of its light atoms can be several times too low. The layer's copies are spectators, and whatever the equation names is added to them. Every structure has that same count, which stay whole on the slab but are arranged anew, and its energy is taken against the layer alone, as its own search arranged it, which needn't be the lowest way. What is added can squeeze the spectators into the rest of a small cell, which can cost more than on a wide face at this coverage. Only a metal atom that is added, bare or in a complex, may bond to spectators, and not if one of its ligands is their like. Any other bond to one counts as another species, and so as another step. Whether such a layer would form, or last at a process's temperature, isn't tested here. Each reactant and product is at its lowest found, in a cell of its own with the whole layer.", "the_layer_alone_in_rev-vdW-DF2": {"copies_by_their_bonds": {"Cl to 3 Mo": 10}}, "search": "The learned potential PET-MAD began 18 scans and 40 guesses with the bonds half made, tried tops in 64 further arrangements of the spectators, and refined the lowest. DFT tried 3 of its lowest paths, and a lower one may exist. Moves between sites, of the spectators too, are taken to be faster than the step.", "known_errors": ["Against 15 barriers of small molecules on Ru, Rh, Ir and NiAl, derived from measurements (three are those of functionals that match molecular beams, one of them RPBE), the mean absolute error was 0.41 eV (46% of the mean size) in rev-vdW-DF2, 0.50 (55%) in r²SCAN+rVV10, 0.35 (39%) in optB88-vdW and 0.16 (18%) in RPBE. On average rev-vdW-DF2 put the 7 from the gas 0.56 eV (77%) too low, the 5 splittings on the surface 0.29 eV (31%) too low and the 3 recombinations 0.28 eV (22%) too high. In rev-vdW-DF2, 29 differences between them of over 0.2 eV (0.87 on average) were 58% off, and 86% had the right sign. So rev-vdW-DF2 missed our pass mark (0.2 eV and 25%, with differences under 50% off and 85% right in sign). RPBE met it. Trends between faces are barely tested. No measured case had a halogen, a precursor or a large ligand, or was on Mo or a silicide.", "That check is of clean faces. Among spectators only two values were checked, water's binding among O on Ru and CO's barrier to burning among O on Rh (with 0.44 of a layer, against the measured 0.5), and the mean absolute error was 0.18 eV (20% of the mean size) in rev-vdW-DF2, 0.33 (37%) in r²SCAN+rVV10, 0.18 (21%) in optB88-vdW and 0.27 (30%) in RPBE. These are too few for a pass.", "A lower arrangement may exist. A fragment that is no step's reactant has seldom had such a start.", "Of 161 random states and tops on covered faces, a search twice as long from another seed found one lower by over 0.1 eV for 29 (18%), by 1.12 eV at most, and only a higher one for 25. It found one for 1 of the 2 that had none.", "In 14 random cases with no spin in the narrower cells, VASP's r²SCAN+rVV10 gave the saddles' heights over their two ends within 0.008 eV of this program's on average (1.0% of their mean size), and 0.04 eV at worst."], "outcome": "The top is a saddle that was converged on DFT's forces, with a negative curvature along its mode. DFT relaxations from its two sides gave the structures before and after it. Those could stop at 0.05 eV/Å, so either may be a shelf and no true minimum.", "top_above_the_reactants_eV": {"covered": {"rev-vdW-DF2": 1.36, "r²SCAN+rVV10": 1.39, "optB88-vdW": 1.43, "RPBE": 1.59, "range": "0.23 eV, 16% of their mean size (0.07 eV without RPBE)"}, "clean": {"rev-vdW-DF2": 0.83, "r²SCAN+rVV10": 0.9, "optB88-vdW": 0.82, "RPBE": 1.03}}, "top_above_the_free_molecule_eV": {"covered": {"rev-vdW-DF2": 0.25, "r²SCAN+rVV10": 0.12, "optB88-vdW": 0.46, "RPBE": 1.37, "range": "1.25 eV, 227% of their mean size (0.34 eV without RPBE)", "signs": "agree"}, "clean": {"rev-vdW-DF2": -1.14, "r²SCAN+rVV10": -1.26, "optB88-vdW": -1.08, "RPBE": -0.42}}, "top_above_the_products_eV": {"covered": {"rev-vdW-DF2": 2.79, "r²SCAN+rVV10": 3.03, "optB88-vdW": 2.87, "RPBE": 2.73, "range": "0.30 eV, 11% of their mean size (0.24 eV without RPBE)"}, "clean": {"rev-vdW-DF2": 2.56, "r²SCAN+rVV10": 2.78, "optB88-vdW": 2.54, "RPBE": 2.42}}, "reaction_energy_eV": {"covered": {"rev-vdW-DF2": -1.44, "r²SCAN+rVV10": -1.63, "optB88-vdW": -1.44, "RPBE": -1.15, "range": "0.48 eV, 34% of their mean size (0.19 eV without RPBE)", "signs": "agree"}, "clean": {"rev-vdW-DF2": -1.73, "r²SCAN+rVV10": -1.88, "optB88-vdW": -1.71, "RPBE": -1.4}}, "rise_of_the_top_from_the_clean_face_eV": {"rev-vdW-DF2": 1.39, "r²SCAN+rVV10": 1.39, "optB88-vdW": 1.54, "RPBE": 1.79, "range": "0.40 eV, 26% of their mean size (0.15 eV without RPBE)", "signs": "agree"}, "rates": {"about": "By transition-state theory, at kT/h over the highest in free energy of the top and the two sides, with no tunnelling, diffusion or count of equivalent paths. Where two fragments meet, a constant is per site, and is to be multiplied by both coverages. The adsorbate's atoms vibrate harmonically on a rigid slab, with imaginary modes and those under 50 cm⁻¹ raised to that, which understates the entropy of what is loosely bound. They leave out the layer's own vibrations and the entropy of its arrangements.", "°C": [200, 300, 400], "forward": {"rev-vdW-DF2_zero_point_change_to_the_top_eV": -0.03, "rev-vdW-DF2_prefactor_over_the_top_at_300_°C_per_s": "2.0e+12", "log10_rate_constant_per_s": {"rev-vdW-DF2": [-1.8, 0.6, 2.4], "r²SCAN+rVV10": [-2.2, 0.3, 2.1], "optB88-vdW": [-2.6, 0.0, 1.8], "RPBE": [-4.2, -1.4, 0.7], "range": [2.4, 2.0, 1.7], "range_without_RPBE": [0.8, 0.6, 0.6]}}, "backward": {"rev-vdW-DF2_zero_point_change_to_the_top_eV": -0.04, "rev-vdW-DF2_prefactor_over_the_top_at_300_°C_per_s": "1.2e+13", "log10_rate_constant_per_s": {"rev-vdW-DF2": [-16.3, -11.1, -7.5], "r²SCAN+rVV10": [-18.8, -13.2, -9.3], "optB88-vdW": [-17.1, -11.8, -8.1], "RPBE": [-15.7, -10.6, -7.0], "range": [3.1, 2.6, 2.3], "range_without_RPBE": [2.5, 2.1, 1.8]}}, "from_the_gas": {"about": "Of an ideal gas that is trapped at every collision, and then either leaves or takes this step, on 15 sites a nm². It assumes a free way to where the path begins, which may be a ready hole in the layer, so the real chance may be orders of magnitude lower.", "collisions_per_site_and_s_at_10_Pa": [15000.0, 14000.0, 13000.0], "log10_chance_per_collision_if_the_way_in_is_free": {"rev-vdW-DF2": [-6.9, -6.4, -6.0], "r²SCAN+rVV10": [-5.6, -5.3, -5.0], "optB88-vdW": [-9.1, -8.2, -7.5], "RPBE": [-18.8, -16.2, -14.4], "range": [13.2, 10.9, 9.4], "range_without_RPBE": [3.5, 2.9, 2.5]}}}, "in_rev-vdW-DF2": {"apart": {"CO*": "C to 4 Mo", "C*": "C to 5 Mo", "O*": "O to 3 Mo"}, "along_the_path": {"before": {"eV_against_the_top_on_the_structures_mesh": -0.71, "parting_C1–O2_Å": 1.33, "bonded": "C to 4 Mo; O to 2 Mo"}, "top": {"eV_against_the_top_on_the_structures_mesh": 0.0, "parting_C1–O2_Å": 1.77, "bonded": "C to 5 Mo; O to 2 Mo"}, "after": {"eV_against_the_top_on_the_structures_mesh": -2.63, "parting_C1–O2_Å": 3.01, "bonded": "C to 5 Mo; O to 4 Mo"}}, "at_the_top": {"bonds_to_the_slab_Å": {"C1–Mo(s)": [1.99, 2.03, 2.08, 2.22, 2.39], "O2–Mo(s)": [2.02, 2.05]}, "own_bonds_Å": {"C1–O2": 1.77}, "bader_charge_e": -1.79, "bader_charges_e": {"C1": -0.94, "O2": -0.85}, "work_function_eV": {"the_layer_alone": 4.63, "with_it": 4.75}, "wavenumbers_cm-1": "490i 246 431 496 531 767", "to_the_nearest_spectators_Å": ["O2–Cl(l) 2.86", "O2–Cl(l) 2.98", "C1–Cl(l) 3.45"], "structure_Å": "C1 0.00 0.00 0.05; O2 1.31 0.15 1.23; Mo(s) 0.06 -0.05 -2.33; Mo(s) -1.05 -1.67 -0.18; Mo(s) -1.65 1.21 -0.32; Mo(s) 1.92 -1.07 -0.27; Mo(s) 1.16 1.65 -0.16; Cl(l) 0.90 -2.67 1.47; Cl(l) 1.21 3.07 1.81; Cl(l) -2.28 -1.77 1.95"}}, "doubts": ["The barrier to getting through the layer from the gas has no estimate here, and may be what limits this step."], "notes_on_the_results": {"doubts": ["C*, with the layer, moves an atom of the slab by about 0.89 Å, so it doesn't simply lie on the face as that was cut."]}, "run_times": ["a search for a fragment's layers with the learned potential PET-MAD (80 atoms): 1,005 s on 16 vCPUs (AMD EPYC).", "anneals by molecular dynamics, and relaxations with a learned potential, and not DFT (74 atoms): 76 s on one shared H100.", "relaxations with a learned potential, and not DFT (74 atoms): 2 s on one shared H100.", "rev-vdW-DF2 relaxation of a slab in our DFT code, 5 runs (74 atoms): 46 to 153 s each on 16 vCPUs (AMD EPYC).", "rev-vdW-DF2 single point on a slab in our DFT code, with a search for lower electronic states, 3 runs (74 to 76 atoms): 24 to 872 s each on 16 vCPUs (AMD EPYC, Intel Xeon).", "a search for a fragment's poses with the learned potential PET-MAD (66 atoms): 71 s on 16 vCPUs (AMD EPYC).", "a search for a step's saddles with the learned potential PET-MAD, 2 runs (66 to 76 atoms): 467 to 1,033 s each on 16 vCPUs (AMD EPYC).", "a search for a fragment's poses among spectators with the learned potential PET-MAD (76 atoms): 199 s on 16 vCPUs (Intel Xeon).", "rev-vdW-DF2 search for a saddle and its ends in our DFT code, with the learned potential PET-MAD choosing the steps (76 atoms): 1,858 s on 16 vCPUs (Intel Xeon).", "r²SCAN+rVV10 single point on a slab in our DFT code, with a search for lower electronic states, 2 runs (74 to 76 atoms): 142 to 354 s each on 16 vCPUs (AMD EPYC, Intel Xeon).", "optB88-vdW single point on a slab in our DFT code, with a search for lower electronic states, 2 runs (74 to 76 atoms): 40 to 117 s each on 16 vCPUs (AMD EPYC, Intel Xeon).", "RPBE single point on a slab in our DFT code, with a search for lower electronic states, 2 runs (74 to 76 atoms): 28 to 78 s each on 16 vCPUs (AMD EPYC, Intel Xeon).", "rev-vdW-DF2 force constants of an adsorbate by finite differences in our DFT code (76 atoms): 186 s on 16 vCPUs (AMD EPYC)."]}